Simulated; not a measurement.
{"formula": "Na3BrCl2", "space_group": "P-3m1", "property": "refractive index and optical absorption", "method": {"name": "r²SCAN by independent particles, moved to HSE06's gap, without excitons, local fields, phonons or spin–orbit coupling", "program": "dft", "known_error": "In our tests on 54 crystals with direct gaps over 1.2 eV, it missed the refractive index measured below the gap by 3% on average, while Abbe numbers were about a quarter too high, and absorption near the edge was often only half the measured."}, "notes": ["The onsets rest on HSE06's gap, which is too narrow in such halides, and leave out excitons, which lower a real edge and so take back part of that error. In our tests on five, that gap lay from 1.5 eV under the measured edge of absorption to 0.3 above it.", "The remaining notes are on the crystal's structure and ground state.", "The gap of a halide in r²SCAN is typically 25 to 35% too narrow, by our tests."], "caution": "Some of these results are doubtful; see the notes after them.", "structure": {"cell": {"a": 4.047, "c": 9.911}, "sites": [["Na", "1a", 0, 0, 0], ["Na", "2d", "1/3", "2/3", 0.3216], ["Br", "1b", 0, 0, 0.5], ["Cl", "2d", "1/3", "2/3", 0.8393]], "relaxed_in": "r²SCAN", "starting_structure": "a calculated one from the Materials Project"}, "values": {"refractive_index_at_long_wavelengths": 1.62, "electronic_permittivity": 2.63, "refractive_index_at_589_nm": 1.64, "birefringence_at_long_wavelengths": 0.001, "birefringence_at_589_nm": 0.001, "abbe_number": 43, "onset_of_direct_absorption_at_1_per_μm_eV": 5.62, "onset_above_band_gap_eV": 0.08, "onset_of_direct_absorption_at_10_per_μm_eV": 6.81, "direct_absorption_at_589_nm_per_μm": 0, "efficiency_of_an_ideal_solar_cell_0.5_μm_thick_by_direct_absorption_percent": 0.0}, "ground_state": {"method": "r²SCAN", "program": "dft", "energy_above_hull_meV_per_atom": 6, "magnetic_order": "none"}, "notes_on_the_results": {"notes": ["Every transition is moved up by 0.47 eV, which makes the least direct gap 5.53 eV, as in HSE06. That is also its band gap.", "The transition across r²SCAN's least direct gap, at Γ, is allowed: its Kane energy 2|p|²/m is 2.47 eV, as a mean over polarisations (3.7 across c and 0.00 along c). That is summed over the 2 transitions within about 0.03 eV of the lowest.", "Some polarisation reaches 1 per μm at 5.58 eV, and at 6.06 eV all of them do, a spread of 0.49 eV. By axis, it is first reached at 5.58 eV across c and 6.06 eV along c.", "Up to 13 eV, the mean ε₂, smoothed by 0.1 eV, has peaks of 4.7 at 9.5 eV and 4.7 at 11.7 eV.", "Spin–orbit coupling, which is left out, narrows the least direct gap by 0.18 eV, and may move the onsets by as much.", "The remaining notes are on the crystal's structure and ground state.", "Learned potentials relaxed some other structures of this formula and put them higher, and DFT didn't calculate them, so one may still be lower."]}, "run_times": {"this_property": ["HSE06 single point with band energies (6 atoms, 50 k-points, bands at 2 k-points): 6 s on 16 vCPUs (AMD EPYC).", "r²SCAN single point with independent-particle optics (6 atoms, 144 k-points, 51 bands, k·p interpolation between the k-points): 15 s on 4 vCPUs (Intel Xeon).", "r²SCAN single point with independent-particle optics (6 atoms, 144 k-points, 1 k-point for the optics, 16 empty bands): 6 s on 4 vCPUs (Intel Xeon).", "Together these used 3.0 vCPU-minutes."]}}